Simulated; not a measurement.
{"material": "amorphous Ta₀.₆B₀.₄O₂.₁ on 4H-SiC", "family": "amorphous insulators on GaN and silicon carbide", "design": {"channel": "4H-SiC", "host": "Ta", "guest": "B", "share": 0.4, "nitrogen": 0}, "what": "one periodic stack of amorphous Ta₀.₆B₀.₄O₂.₁ and 4H-SiC(0001), with two interfaces", "formula": "Ta19B13C120H24O79Si120", "method": "Quenched from the melt with the learned potential PET-MAD, and partly relaxed in r²SCAN with the channel's inner planes held. The barriers use this stack's line-up, HSE06 edges for the channel, and dielectric-dependent PBE0 edges for the vibrating glass. The channel is two mirrored halves, whose backs are capped with hydrogen and face each other across a gap.", "check_against_measurements": {"summary": "Barriers for holes were compared with 18 photoemission values from three groups, mostly of simple oxides on GaN. A change of insulator within one group's values was 0.63 eV off, against 1.03 eV for predicting no change, but among the metal oxides alone it was hardly better than predicting no change. Barriers for electrons failed the same check (1.6 eV off, no better than no change), and oxynitrides, the interface's own dipole and the other properties are unchecked.", "properties": {"barrier for holes": {"bar": "missed, with an error in a change of 0.63 eV, where 0.5 was allowed and predicting no change gives 1.03", "least_change_taken_as_resolved": "0.65 eV"}}, "failed": {"barrier for electrons": "an error in a change of 1.63 eV, against a bar of 0.50 and 1.60 for predicting no change"}}, "known_limit": "Against 12 measured cases on GaN and SiC, ten of this method's conduction edges were within about 0.8 eV, as often high as low. MgO's was about 3 eV too low, and that of an oxide of Al and Ti 1.5 eV too high. So a change in the barrier for electrons between insulators was no better than predicting none.", "caveats": ["By our own rule, a cell is partly crystallised if its cations' strongest Bragg peak is over half a perfect crystal's. Glassy ones have 0.15 to 0.4 of it, and some lie between.", "The hybrid's gaps of these glasses can miss those of real films by about 2 eV either way. Silica's is 9.9 eV against a measured 8.9 (Afanas'ev and Stesmans, 2000), and MgO's barriers on GaN are 2.3 eV for holes and 0.1 for electrons, against a measured 1.2 and 2.8 (Supardan and colleagues, 2019)."], "quench_ps": 13.8, "partly_crystallised": false, "strongest_bragg_peak_of_the_cations": 0.183, "barriers_ev": {"electrons": 0.65, "holes": 2.657}, "r2scan_gap_at_one_k_point_ev": 2.469, "largest_force_left_ev_angstrom": 0.059, "structure_from_learned_potential": {"lattice_angstrom": [[9.228, 5.328, 0.0], [-9.228, 5.328, 0.0], [0.0, 0.0, 44.377]], "sites_fractional": [["Si", 0.0027, 0.5071, 0.6185], ["Si", 0.1702, 0.8365, 0.6172], ["Si", 0.9981, 0.002, 0.6178], ["Si", 0.166, 0.335, 0.6161], ["Si", 0.3324, 0.6666, 0.6166], ["Si", 0.3333, 0.1653, 0.6173], ["Si", 0.4973, 0.5003, 0.6169], ["Si", 0.6671, 0.8356, 0.6167], ["Si", 0.4986, 0.001, 0.6163], ["Si", 0.6675, 0.3342, 0.6203], ["Si", 0.8325, 0.6712, 0.6187], ["Si", 0.8331, 0.1656, 0.618], ["C", 0.1676, 0.6694, 0.6028], ["C", 0.3329, 0.001, 0.6019], ["C", 0.1666, 0.1673, 0.6036], ["C", 0.3326, 0.5011, 0.602], ["C", 0.4995, 0.8337, 0.6032], ["C", 0.5015, 0.3339, 0.6044], ["C", 0.6658, 0.6674, 0.6035], ["C", 0.8333, 0.0015, 0.6023], ["C", 0.6681, 0.1693, 0.6042], ["C", 0.8327, 0.5024, 0.6052], ["C", 0.001, 0.8352, 0.6043], ["C", 0.9981, 0.336, 0.6043], ["Si", 0.1667, 0.6671, 0.5607], ["Si", 0.3329, 1.0, 0.5603], ["Si", 0.1666, 0.1664, 0.561], ["Si", 0.3333, 0.5003, 0.5603], ["Si", 0.4998, 0.8333, 0.5608], ["Si", 0.5006, 0.3332, 0.5614], ["Si", 0.6667, 0.6668, 0.5609], ["Si", 0.8334, 0.0004, 0.5606], ["Si", 0.6671, 0.1676, 0.5613], ["Si", 0.8329, 0.5002, 0.5617], ["Si", 0.0001, 0.8336, 0.5613], ["Si", 0.9993, 0.3338, 0.5612], ["C", 0.1667, 0.5, 0.5467], ["C", 0.3333, 0.8333, 0.5467], ["C", 0.1667, 1.0, 0.5467], ["C", 0.3333, 0.3333, 0.5467], ["C", 0.5, 0.6667, 0.5467], ["C", 0.5, 0.1667, 0.5467], ["C", 0.6667, 0.5, 0.5467], ["C", 0.8333, 0.8333, 0.5467], ["C", 0.6667, 1.0, 0.5467], ["C", 0.8333, 0.3333, 0.5467], ["C", 0.0, 0.6667, 0.5467], ["C", 0.0, 0.1667, 0.5467], ["Si", 0.1667, 0.5, 0.5041], ["Si", 0.3333, 0.8333, 0.5041], ["Si", 0.1667, 1.0, 0.5041], ["Si", 0.3333, 0.3333, 0.5041], ["Si", 0.5, 0.6667, 0.5041], ["Si", 0.5, 0.1667, 0.5041], ["Si", 0.6667, 0.5, 0.5041], ["Si", 0.8333, 0.8333, 0.5041], ["Si", 0.6667, 1.0, 0.5041], ["Si", 0.8333, 0.3333, 0.5041], ["Si", 0.0, 0.6667, 0.5041], ["Si", 0.0, 0.1667, 0.5041], ["C", 0.1667, 0.6667, 0.4898], ["C", 0.3333, 0.0, 0.4898], ["C", 0.1667, 0.1667, 0.4898], ["C", 0.3333, 0.5, 0.4898], ["C", 0.5, 0.8333, 0.4898], ["C", 0.5, 0.3333, 0.4898], ["C", 0.6667, 0.6667, 0.4898], ["C", 0.8333, 0.0, 0.4898], ["C", 0.6667, 0.1667, 0.4898], ["C", 0.8333, 0.5, 0.4898], ["C", 0.0, 0.8333, 0.4898], ["C", 0.0, 0.3333, 0.4898], ["Si", 0.1667, 0.6667, 0.4473], ["Si", 0.3333, 0.0, 0.4473], ["Si", 0.1667, 0.1667, 0.4473], ["Si", 0.3333, 0.5, 0.4473], ["Si", 0.5, 0.8333, 0.4473], ["Si", 0.5, 0.3333, 0.4473], ["Si", 0.6667, 0.6667, 0.4473], ["Si", 0.8333, 0.0, 0.4473], ["Si", 0.6667, 0.1667, 0.4473], ["Si", 0.8333, 0.5, 0.4473], ["Si", 0.0, 0.8333, 0.4473], ["Si", 0.0, 0.3333, 0.4473], ["C", 1.0, 0.5, 0.4333], ["C", 0.1667, 0.8333, 0.4333], ["C", 0.0, 0.0, 0.4333], ["C", 0.1667, 0.3333, 0.4333], ["C", 0.3333, 0.6667, 0.4333], ["C", 0.3333, 0.1667, 0.4333], ["C", 0.5, 0.5, 0.4333], ["C", 0.6667, 0.8333, 0.4333], ["C", 0.5, 1.0, 0.4333], ["C", 0.6667, 0.3333, 0.4333], ["C", 0.8333, 0.6667, 0.4333], ["C", 0.8333, 0.1667, 0.4333], ["Si", 1.0, 0.5, 0.3906], ["Si", 0.1667, 0.8333, 0.3906], ["Si", 0.0, 0.0, 0.3906], ["Si", 0.1667, 0.3333, 0.3906], ["Si", 0.3333, 0.6667, 0.3906], ["Si", 0.3333, 0.1667, 0.3906], ["Si", 0.5, 0.5, 0.3906], ["Si", 0.6667, 0.8333, 0.3906], ["Si", 0.5, 1.0, 0.3906], ["Si", 0.6667, 0.3333, 0.3906], ["Si", 0.8333, 0.6667, 0.3906], ["Si", 0.8333, 0.1667, 0.3906], ["C", 0.1667, 0.6667, 0.3764], ["C", 0.3333, 0.0, 0.3764], ["C", 0.1667, 0.1667, 0.3764], ["C", 0.3333, 0.5, 0.3764], ["C", 0.5, 0.8333, 0.3764], ["C", 0.5, 0.3333, 0.3764], ["C", 0.6667, 0.6667, 0.3764], ["C", 0.8333, 0.0, 0.3764], ["C", 0.6667, 0.1667, 0.3764], ["C", 0.8333, 0.5, 0.3764], ["C", 0.0, 0.8333, 0.3764], ["C", 0.0, 0.3333, 0.3764], ["H", 0.1667, 0.6667, 0.3523], ["H", 0.3333, 0.0, 0.3523], ["H", 0.1667, 0.1667, 0.3523], ["H", 0.3333, 0.5, 0.3523], ["H", 0.5, 0.8333, 0.3523], ["H", 0.5, 0.3333, 0.3523], ["H", 0.6667, 0.6667, 0.3523], ["H", 0.8333, 0.0, 0.3523], ["H", 0.6667, 0.1667, 0.3523], ["H", 0.8333, 0.5, 0.3523], ["H", 0.0, 0.8333, 0.3523], ["H", 0.0, 0.3333, 0.3523], ["Si", 0.9961, 0.5002, 0.0016], ["Si", 0.166, 0.8348, 0.0019], ["Si", 0.9989, 0.002, 0.0001], ["Si", 0.1666, 0.3372, 0.0015], ["Si", 0.3248, 0.6735, 0.9993], ["Si", 0.3359, 0.1702, 0.0004], ["Si", 0.4887, 0.5012, 0.9983], ["Si", 0.6615, 0.838, 0.998], ["Si", 0.5021, 0.0049, 0.9987], ["Si", 0.6668, 0.3362, 0.9997], ["Si", 0.8363, 0.6748, 0.9992], ["Si", 0.8315, 0.1682, 0.9991], ["C", 0.1613, 0.6668, 0.0156], ["C", 0.3352, 0.003, 0.0141], ["C", 0.167, 0.1687, 0.0138], ["C", 0.3299, 0.5075, 0.0144], ["C", 0.4961, 0.8362, 0.0132], ["C", 0.5002, 0.3396, 0.0135], ["C", 0.6624, 0.6688, 0.0112], ["C", 0.8305, 0.0012, 0.0134], ["C", 0.6663, 0.1691, 0.0142], ["C", 0.8308, 0.5044, 0.0139], ["C", 0.0009, 0.8379, 0.0149], ["C", 0.9974, 0.3328, 0.0143], ["Si", 0.1659, 0.6663, 0.0574], ["Si", 0.3343, 0.0008, 0.0567], ["Si", 0.1667, 0.1666, 0.0566], ["Si", 0.3332, 0.502, 0.0567], ["Si", 0.4995, 0.8339, 0.0562], ["Si", 0.5004, 0.3349, 0.0563], ["Si", 0.6656, 0.6669, 0.0555], ["Si", 0.8325, 0.0001, 0.0563], ["Si", 0.6664, 0.1667, 0.0565], ["Si", 0.8326, 0.5009, 0.0566], ["Si", 0.0001, 0.834, 0.057], ["Si", 0.9992, 0.3328, 0.0568], ["C", 0.1667, 0.5, 0.0708], ["C", 0.3333, 0.8333, 0.0708], ["C", 0.1667, 1.0, 0.0708], ["C", 0.3333, 0.3333, 0.0708], ["C", 0.5, 0.6667, 0.0708], ["C", 0.5, 0.1667, 0.0708], ["C", 0.6667, 0.5, 0.0708], ["C", 0.8333, 0.8333, 0.0708], ["C", 0.6667, 1.0, 0.0708], ["C", 0.8333, 0.3333, 0.0708], ["C", 0.0, 0.6667, 0.0708], ["C", 0.0, 0.1667, 0.0708], ["Si", 0.1667, 0.5, 0.1135], ["Si", 0.3333, 0.8333, 0.1135], ["Si", 0.1667, 1.0, 0.1135], ["Si", 0.3333, 0.3333, 0.1135], ["Si", 0.5, 0.6667, 0.1135], ["Si", 0.5, 0.1667, 0.1135], ["Si", 0.6667, 0.5, 0.1135], ["Si", 0.8333, 0.8333, 0.1135], ["Si", 0.6667, 1.0, 0.1135], ["Si", 0.8333, 0.3333, 0.1135], ["Si", 0.0, 0.6667, 0.1135], ["Si", 0.0, 0.1667, 0.1135], ["C", 0.1667, 0.6667, 0.1277], ["C", 0.3333, 0.0, 0.1277], ["C", 0.1667, 0.1667, 0.1277], ["C", 0.3333, 0.5, 0.1277], ["C", 0.5, 0.8333, 0.1277], ["C", 0.5, 0.3333, 0.1277], ["C", 0.6667, 0.6667, 0.1277], ["C", 0.8333, 0.0, 0.1277], ["C", 0.6667, 0.1667, 0.1277], ["C", 0.8333, 0.5, 0.1277], ["C", 0.0, 0.8333, 0.1277], ["C", 0.0, 0.3333, 0.1277], ["Si", 0.1667, 0.6667, 0.1702], ["Si", 0.3333, 0.0, 0.1702], ["Si", 0.1667, 0.1667, 0.1702], ["Si", 0.3333, 0.5, 0.1702], ["Si", 0.5, 0.8333, 0.1702], ["Si", 0.5, 0.3333, 0.1702], ["Si", 0.6667, 0.6667, 0.1702], ["Si", 0.8333, 0.0, 0.1702], ["Si", 0.6667, 0.1667, 0.1702], ["Si", 0.8333, 0.5, 0.1702], ["Si", 0.0, 0.8333, 0.1702], ["Si", 0.0, 0.3333, 0.1702], ["C", 1.0, 0.5, 0.1843], ["C", 0.1667, 0.8333, 0.1843], ["C", 0.0, 0.0, 0.1843], ["C", 0.1667, 0.3333, 0.1843], ["C", 0.3333, 0.6667, 0.1843], ["C", 0.3333, 0.1667, 0.1843], ["C", 0.5, 0.5, 0.1843], ["C", 0.6667, 0.8333, 0.1843], ["C", 0.5, 1.0, 0.1843], ["C", 0.6667, 0.3333, 0.1843], ["C", 0.8333, 0.6667, 0.1843], ["C", 0.8333, 0.1667, 0.1843], ["Si", 1.0, 0.5, 0.227], ["Si", 0.1667, 0.8333, 0.227], ["Si", 0.0, 0.0, 0.227], ["Si", 0.1667, 0.3333, 0.227], ["Si", 0.3333, 0.6667, 0.227], ["Si", 0.3333, 0.1667, 0.227], ["Si", 0.5, 0.5, 0.227], ["Si", 0.6667, 0.8333, 0.227], ["Si", 0.5, 1.0, 0.227], ["Si", 0.6667, 0.3333, 0.227], ["Si", 0.8333, 0.6667, 0.227], ["Si", 0.8333, 0.1667, 0.227], ["C", 0.1667, 0.6667, 0.2412], ["C", 0.3333, 0.0, 0.2412], ["C", 0.1667, 0.1667, 0.2412], ["C", 0.3333, 0.5, 0.2412], ["C", 0.5, 0.8333, 0.2412], ["C", 0.5, 0.3333, 0.2412], ["C", 0.6667, 0.6667, 0.2412], ["C", 0.8333, 0.0, 0.2412], ["C", 0.6667, 0.1667, 0.2412], ["C", 0.8333, 0.5, 0.2412], ["C", 0.0, 0.8333, 0.2412], ["C", 0.0, 0.3333, 0.2412], ["H", 0.1667, 0.6667, 0.2653], ["H", 0.3333, 0.0, 0.2653], ["H", 0.1667, 0.1667, 0.2653], ["H", 0.3333, 0.5, 0.2653], ["H", 0.5, 0.8333, 0.2653], ["H", 0.5, 0.3333, 0.2653], ["H", 0.6667, 0.6667, 0.2653], ["H", 0.8333, 0.0, 0.2653], ["H", 0.6667, 0.1667, 0.2653], ["H", 0.8333, 0.5, 0.2653], ["H", 0.0, 0.8333, 0.2653], ["H", 0.0, 0.3333, 0.2653], ["O", 0.5404, 0.3378, 0.9122], ["O", 0.4976, 0.8595, 0.7587], ["O", 0.5116, 0.4987, 0.8744], ["B", 0.4737, 0.2377, 0.7526], ["Ta", 0.4178, 0.8666, 0.8533], ["Ta", 0.69, 0.3538, 0.7017], ["O", 0.6849, 0.9891, 0.7081], ["O", 0.8325, 0.6235, 0.813], ["B", 0.2364, 0.761, 0.9483], ["B", 0.87, 0.5196, 0.8103], ["Ta", 0.8211, 0.9913, 0.679], ["O", 0.7623, 0.1346, 0.7621], ["O", 0.9835, 0.4856, 0.965], ["O", 0.0266, 0.3669, 0.9135], ["O", 0.478, 0.4963, 0.6533], ["O", 0.7069, 0.3767, 0.8625], ["O", 0.8318, 0.4827, 0.9136], ["O", 0.0214, 0.5367, 0.655], ["O", 0.2292, 0.7734, 0.9181], ["Ta", 0.8807, 0.8866, 0.7444], ["Ta", 0.6918, 0.5215, 0.8929], ["O", 0.3643, 0.6727, 0.8581], ["O", 0.7693, 0.3769, 0.8019], ["B", 0.5036, 0.6116, 0.7303], ["B", 0.1645, 0.41, 0.9022], ["B", 0.7939, 0.6791, 0.6847], ["O", 0.833, 0.1481, 0.655], ["O", 0.303, 0.6906, 0.9624], ["O", 0.0493, 0.0236, 0.7634], ["O", 0.8273, 0.1721, 0.9618], ["O", 0.6834, 0.1761, 0.9171], ["O", 0.7277, 0.681, 0.9162], ["Ta", 0.952, 0.3178, 0.7578], ["Ta", 0.9019, 0.8495, 0.932], ["B", 0.2111, 0.8883, 0.905], ["O", 0.1743, 0.3448, 0.6527], ["O", 0.226, 0.0435, 0.7095], ["O", 0.7357, 0.8455, 0.7726], ["Ta", 0.1698, 0.668, 0.6835], ["O", 0.1823, 0.347, 0.9649], ["B", 0.8961, 0.7104, 0.8385], ["O", 0.653, 0.8541, 0.9613], ["O", 0.0644, 0.876, 0.9112], ["O", 0.8299, 0.6891, 0.655], ["O", 0.8335, 0.335, 0.7203], ["O", 0.334, 0.03, 0.9134], ["O", 0.2235, 0.8785, 0.871], ["O", 0.2882, 0.456, 0.9197], ["O", 0.2021, 0.531, 0.7024], ["O", 0.1851, 0.4084, 0.8723], ["O", 0.3425, 0.2286, 0.759], ["Ta", 0.5349, 0.7449, 0.7905], ["O", 0.1889, 0.84, 0.6545], ["O", 0.5006, 0.1314, 0.7615], ["O", 0.5056, 0.5972, 0.8179], ["O", 0.3339, 0.1461, 0.6538], ["O", 0.0268, 0.8351, 0.836], ["O", 0.0289, 0.1382, 0.8353], ["O", 0.1766, 0.8265, 0.9654], ["Ta", 0.4883, 0.174, 0.9344], ["O", 0.9924, 0.9922, 0.9634], ["O", 0.8619, 0.7053, 0.9632], ["O", 0.2827, 0.8264, 0.8202], ["O", 0.2825, 0.3087, 0.8306], ["Ta", 0.5924, 0.0363, 0.7401], ["B", 0.1483, 0.9281, 0.8519], ["O", 0.7534, 0.5528, 0.6994], ["O", 0.8236, 0.6652, 0.8645], ["O", 0.0361, 0.5147, 0.7628], ["Ta", 0.3571, 0.0164, 0.6815], ["O", 0.6767, 0.8469, 0.6533], ["O", 0.4933, 0.6349, 0.703], ["O", 0.5709, 0.3498, 0.7348], ["O", 0.8201, 0.969, 0.9148], ["O", 0.0936, 0.2917, 0.7414], ["Ta", 0.8671, 0.3528, 0.9346], ["O", 0.3006, 0.327, 0.7051], ["O", 0.5378, 0.1343, 0.7039], ["O", 0.2066, 0.0734, 0.8484], ["O", 0.6735, 0.3342, 0.6577], ["O", 0.3162, 0.6326, 0.7885], ["O", 0.5151, 0.5932, 0.7577], ["O", 0.9903, 0.2788, 0.798], ["O", 0.485, 0.0013, 0.6524], ["Ta", 0.6606, 0.9836, 0.928], ["O", 0.3609, 0.1783, 0.964], ["O", 0.5344, 0.9073, 0.895], ["O", 0.1627, 0.792, 0.7599], ["O", 0.514, 0.0145, 0.9608], ["B", 0.0476, 0.7363, 0.7402], ["O", 0.9598, 0.0488, 0.7139], ["Ta", 0.1714, 0.6773, 0.7918], ["Ta", 0.1832, 0.1672, 0.7329], ["B", 0.3072, 0.4324, 0.949], ["O", 0.3289, 0.8439, 0.7008], ["O", 0.0475, 0.6849, 0.7123], ["B", 0.9606, 0.2089, 0.8248], ["O", 0.3202, 0.6513, 0.6536], ["O", 0.9807, 0.003, 0.6542], ["O", 0.9245, 0.7387, 0.749], ["O", 0.5242, 0.0822, 0.8436], ["O", 0.6716, 0.3228, 0.9629], ["O", 0.4448, 0.4889, 0.9617], ["O", 0.803, 0.7957, 0.7008], ["B", 0.1706, 0.1721, 0.8373], ["Ta", 0.3212, 0.4722, 0.6795], ["O", 0.5513, 0.8693, 0.8224], ["Ta", 0.7005, 0.2474, 0.8363], ["Ta", 0.3724, 0.4936, 0.8505], ["O", 0.8469, 0.2006, 0.8421], ["O", 0.0104, 0.5574, 0.8181]]}, "structure_after_r2scan": {"lattice_angstrom": [[9.228, 5.328, 0.0], [-9.228, 5.328, 0.0], [0.0, 0.0, 44.377]], "sites_fractional": [["Si", 0.002, 0.5039, 0.6183], ["Si", 0.17, 0.8333, 0.6171], ["Si", 0.9984, 0.9988, 0.6175], ["Si", 0.1657, 0.3318, 0.616], ["Si", 0.3323, 0.6632, 0.6166], ["Si", 0.3335, 0.1621, 0.6176], ["Si", 0.4968, 0.4971, 0.6169], ["Si", 0.6666, 0.8325, 0.6167], ["Si", 0.499, 0.9982, 0.6161], ["Si", 0.6675, 0.3311, 0.6201], ["Si", 0.8318, 0.6673, 0.6184], ["Si", 0.8329, 0.1625, 0.6181], ["C", 0.1675, 0.6666, 0.6029], ["C", 0.3329, 0.9983, 0.6021], ["C", 0.1668, 0.1647, 0.6038], ["C", 0.3323, 0.4981, 0.6021], ["C", 0.4994, 0.8308, 0.6033], ["C", 0.5012, 0.3313, 0.6046], ["C", 0.6653, 0.6646, 0.6037], ["C", 0.8331, 0.9987, 0.6024], ["C", 0.6682, 0.1666, 0.6043], ["C", 0.8324, 0.4996, 0.6051], ["C", 0.0008, 0.8321, 0.6044], ["C", 0.9978, 0.3331, 0.6044], ["Si", 0.1668, 0.6667, 0.5607], ["Si", 0.3329, 0.9995, 0.5603], ["Si", 0.1667, 0.166, 0.561], ["Si", 0.3332, 0.4998, 0.5603], ["Si", 0.4997, 0.8326, 0.5607], ["Si", 0.5005, 0.3327, 0.5614], ["Si", 0.6664, 0.6662, 0.561], ["Si", 0.8332, 0.9999, 0.5606], ["Si", 0.6673, 0.1671, 0.5613], ["Si", 0.8328, 0.4996, 0.5617], ["Si", 0.0002, 0.833, 0.5612], ["Si", 0.9991, 0.3333, 0.5612], ["C", 0.1667, 0.5, 0.5467], ["C", 0.3333, 0.8333, 0.5467], ["C", 0.1667, 1.0, 0.5467], ["C", 0.3333, 0.3333, 0.5467], ["C", 0.5, 0.6667, 0.5467], ["C", 0.5, 0.1667, 0.5467], ["C", 0.6667, 0.5, 0.5467], ["C", 0.8333, 0.8333, 0.5467], ["C", 0.6667, 1.0, 0.5467], ["C", 0.8333, 0.3333, 0.5467], ["C", 0.0, 0.6667, 0.5467], ["C", 0.0, 0.1667, 0.5467], ["Si", 0.1667, 0.5, 0.5041], ["Si", 0.3333, 0.8333, 0.5041], ["Si", 0.1667, 1.0, 0.5041], ["Si", 0.3333, 0.3333, 0.5041], ["Si", 0.5, 0.6667, 0.5041], ["Si", 0.5, 0.1667, 0.5041], ["Si", 0.6667, 0.5, 0.5041], ["Si", 0.8333, 0.8333, 0.5041], ["Si", 0.6667, 1.0, 0.5041], ["Si", 0.8333, 0.3333, 0.5041], ["Si", 0.0, 0.6667, 0.5041], ["Si", 0.0, 0.1667, 0.5041], ["C", 0.1667, 0.6667, 0.4898], ["C", 0.3333, 0.0, 0.4898], ["C", 0.1667, 0.1667, 0.4898], ["C", 0.3333, 0.5, 0.4898], ["C", 0.5, 0.8333, 0.4898], ["C", 0.5, 0.3333, 0.4898], ["C", 0.6667, 0.6667, 0.4898], ["C", 0.8333, 0.0, 0.4898], ["C", 0.6667, 0.1667, 0.4898], ["C", 0.8333, 0.5, 0.4898], ["C", 0.0, 0.8333, 0.4898], ["C", 0.0, 0.3333, 0.4898], ["Si", 0.1667, 0.6667, 0.4473], ["Si", 0.3333, 0.0, 0.4473], ["Si", 0.1667, 0.1667, 0.4473], ["Si", 0.3333, 0.5, 0.4473], ["Si", 0.5, 0.8333, 0.4473], ["Si", 0.5, 0.3333, 0.4473], ["Si", 0.6667, 0.6667, 0.4473], ["Si", 0.8333, 0.0, 0.4473], ["Si", 0.6667, 0.1667, 0.4473], ["Si", 0.8333, 0.5, 0.4473], ["Si", 0.0, 0.8333, 0.4473], ["Si", 0.0, 0.3333, 0.4473], ["C", 1.0, 0.5, 0.4333], ["C", 0.1667, 0.8333, 0.4333], ["C", 0.0, 0.0, 0.4333], ["C", 0.1667, 0.3333, 0.4333], ["C", 0.3333, 0.6667, 0.4333], ["C", 0.3333, 0.1667, 0.4333], ["C", 0.5, 0.5, 0.4333], ["C", 0.6667, 0.8333, 0.4333], ["C", 0.5, 1.0, 0.4333], ["C", 0.6667, 0.3333, 0.4333], ["C", 0.8333, 0.6667, 0.4333], ["C", 0.8333, 0.1667, 0.4333], ["Si", 1.0, 0.5, 0.3906], ["Si", 0.1667, 0.8333, 0.3906], ["Si", 0.0, 0.0, 0.3906], ["Si", 0.1667, 0.3333, 0.3906], ["Si", 0.3333, 0.6667, 0.3906], ["Si", 0.3333, 0.1667, 0.3906], ["Si", 0.5, 0.5, 0.3906], ["Si", 0.6667, 0.8333, 0.3906], ["Si", 0.5, 1.0, 0.3906], ["Si", 0.6667, 0.3333, 0.3906], ["Si", 0.8333, 0.6667, 0.3906], ["Si", 0.8333, 0.1667, 0.3906], ["C", 0.1667, 0.6667, 0.3764], ["C", 0.3333, 0.0, 0.3764], ["C", 0.1667, 0.1667, 0.3764], ["C", 0.3333, 0.5, 0.3764], ["C", 0.5, 0.8333, 0.3764], ["C", 0.5, 0.3333, 0.3764], ["C", 0.6667, 0.6667, 0.3764], ["C", 0.8333, 0.0, 0.3764], ["C", 0.6667, 0.1667, 0.3764], ["C", 0.8333, 0.5, 0.3764], ["C", 0.0, 0.8333, 0.3764], ["C", 0.0, 0.3333, 0.3764], ["H", 0.1667, 0.6667, 0.3523], ["H", 0.3333, 0.0, 0.3523], ["H", 0.1667, 0.1667, 0.3523], ["H", 0.3333, 0.5, 0.3523], ["H", 0.5, 0.8333, 0.3523], ["H", 0.5, 0.3333, 0.3523], ["H", 0.6667, 0.6667, 0.3523], ["H", 0.8333, 0.0, 0.3523], ["H", 0.6667, 0.1667, 0.3523], ["H", 0.8333, 0.5, 0.3523], ["H", 0.0, 0.8333, 0.3523], ["H", 0.0, 0.3333, 0.3523], ["Si", 0.9981, 0.4983, 0.0019], ["Si", 0.1677, 0.8325, 0.002], ["Si", 0.0006, 0.9996, 0.0002], ["Si", 0.1686, 0.3352, 0.0014], ["Si", 0.327, 0.6706, 1.0], ["Si", 0.3378, 0.1682, 0.0003], ["Si", 0.4909, 0.499, 0.9985], ["Si", 0.6632, 0.8352, 0.9987], ["Si", 0.5036, 0.0025, 0.9991], ["Si", 0.6688, 0.3337, 0.9998], ["Si", 0.8379, 0.6723, 0.9994], ["Si", 0.8336, 0.166, 0.9997], ["C", 0.1627, 0.6648, 0.0158], ["C", 0.3362, 0.0011, 0.0141], ["C", 0.1686, 0.1669, 0.0136], ["C", 0.3317, 0.5052, 0.0146], ["C", 0.498, 0.8341, 0.0135], ["C", 0.5019, 0.3375, 0.0134], ["C", 0.6642, 0.6666, 0.0114], ["C", 0.8325, 0.9992, 0.0135], ["C", 0.6679, 0.1672, 0.0144], ["C", 0.8325, 0.5024, 0.0138], ["C", 0.0024, 0.8358, 0.0149], ["C", 0.9996, 0.3313, 0.0145], ["Si", 0.1659, 0.6658, 0.0574], ["Si", 0.3344, 0.0004, 0.0567], ["Si", 0.167, 0.1662, 0.0565], ["Si", 0.3333, 0.5016, 0.0568], ["Si", 0.4996, 0.8335, 0.0564], ["Si", 0.5007, 0.3345, 0.0563], ["Si", 0.6657, 0.6663, 0.0556], ["Si", 0.8328, 0.9997, 0.0564], ["Si", 0.6667, 0.1663, 0.0566], ["Si", 0.8328, 0.5005, 0.0566], ["Si", 0.0004, 0.8337, 0.057], ["Si", 0.9997, 0.3325, 0.0569], ["C", 0.1667, 0.5, 0.0708], ["C", 0.3333, 0.8333, 0.0708], ["C", 0.1667, 1.0, 0.0708], ["C", 0.3333, 0.3333, 0.0708], ["C", 0.5, 0.6667, 0.0708], ["C", 0.5, 0.1667, 0.0708], ["C", 0.6667, 0.5, 0.0708], ["C", 0.8333, 0.8333, 0.0708], ["C", 0.6667, 1.0, 0.0708], ["C", 0.8333, 0.3333, 0.0708], ["C", 0.0, 0.6667, 0.0708], ["C", 0.0, 0.1667, 0.0708], ["Si", 0.1667, 0.5, 0.1135], ["Si", 0.3333, 0.8333, 0.1135], ["Si", 0.1667, 1.0, 0.1135], ["Si", 0.3333, 0.3333, 0.1135], ["Si", 0.5, 0.6667, 0.1135], ["Si", 0.5, 0.1667, 0.1135], ["Si", 0.6667, 0.5, 0.1135], ["Si", 0.8333, 0.8333, 0.1135], ["Si", 0.6667, 1.0, 0.1135], ["Si", 0.8333, 0.3333, 0.1135], ["Si", 0.0, 0.6667, 0.1135], ["Si", 0.0, 0.1667, 0.1135], ["C", 0.1667, 0.6667, 0.1277], ["C", 0.3333, 0.0, 0.1277], ["C", 0.1667, 0.1667, 0.1277], ["C", 0.3333, 0.5, 0.1277], ["C", 0.5, 0.8333, 0.1277], ["C", 0.5, 0.3333, 0.1277], ["C", 0.6667, 0.6667, 0.1277], ["C", 0.8333, 0.0, 0.1277], ["C", 0.6667, 0.1667, 0.1277], ["C", 0.8333, 0.5, 0.1277], ["C", 0.0, 0.8333, 0.1277], ["C", 0.0, 0.3333, 0.1277], ["Si", 0.1667, 0.6667, 0.1702], ["Si", 0.3333, 0.0, 0.1702], ["Si", 0.1667, 0.1667, 0.1702], ["Si", 0.3333, 0.5, 0.1702], ["Si", 0.5, 0.8333, 0.1702], ["Si", 0.5, 0.3333, 0.1702], ["Si", 0.6667, 0.6667, 0.1702], ["Si", 0.8333, 0.0, 0.1702], ["Si", 0.6667, 0.1667, 0.1702], ["Si", 0.8333, 0.5, 0.1702], ["Si", 0.0, 0.8333, 0.1702], ["Si", 0.0, 0.3333, 0.1702], ["C", 1.0, 0.5, 0.1843], ["C", 0.1667, 0.8333, 0.1843], ["C", 0.0, 0.0, 0.1843], ["C", 0.1667, 0.3333, 0.1843], ["C", 0.3333, 0.6667, 0.1843], ["C", 0.3333, 0.1667, 0.1843], ["C", 0.5, 0.5, 0.1843], ["C", 0.6667, 0.8333, 0.1843], ["C", 0.5, 1.0, 0.1843], ["C", 0.6667, 0.3333, 0.1843], ["C", 0.8333, 0.6667, 0.1843], ["C", 0.8333, 0.1667, 0.1843], ["Si", 1.0, 0.5, 0.227], ["Si", 0.1667, 0.8333, 0.227], ["Si", 0.0, 0.0, 0.227], ["Si", 0.1667, 0.3333, 0.227], ["Si", 0.3333, 0.6667, 0.227], ["Si", 0.3333, 0.1667, 0.227], ["Si", 0.5, 0.5, 0.227], ["Si", 0.6667, 0.8333, 0.227], ["Si", 0.5, 1.0, 0.227], ["Si", 0.6667, 0.3333, 0.227], ["Si", 0.8333, 0.6667, 0.227], ["Si", 0.8333, 0.1667, 0.227], ["C", 0.1667, 0.6667, 0.2412], ["C", 0.3333, 0.0, 0.2412], ["C", 0.1667, 0.1667, 0.2412], ["C", 0.3333, 0.5, 0.2412], ["C", 0.5, 0.8333, 0.2412], ["C", 0.5, 0.3333, 0.2412], ["C", 0.6667, 0.6667, 0.2412], ["C", 0.8333, 0.0, 0.2412], ["C", 0.6667, 0.1667, 0.2412], ["C", 0.8333, 0.5, 0.2412], ["C", 0.0, 0.8333, 0.2412], ["C", 0.0, 0.3333, 0.2412], ["H", 0.1667, 0.6667, 0.2653], ["H", 0.3333, 0.0, 0.2653], ["H", 0.1667, 0.1667, 0.2653], ["H", 0.3333, 0.5, 0.2653], ["H", 0.5, 0.8333, 0.2653], ["H", 0.5, 0.3333, 0.2653], ["H", 0.6667, 0.6667, 0.2653], ["H", 0.8333, 0.0, 0.2653], ["H", 0.6667, 0.1667, 0.2653], ["H", 0.8333, 0.5, 0.2653], ["H", 0.0, 0.8333, 0.2653], ["H", 0.0, 0.3333, 0.2653], ["O", 0.5497, 0.333, 0.912], ["O", 0.5016, 0.8573, 0.7597], ["O", 0.5235, 0.4929, 0.8739], ["B", 0.4727, 0.233, 0.7514], ["Ta", 0.4258, 0.857, 0.8543], ["Ta", 0.6911, 0.3441, 0.7015], ["O", 0.6989, 0.987, 0.7106], ["O", 0.8474, 0.6076, 0.8133], ["B", 0.2406, 0.7557, 0.949], ["B", 0.8876, 0.5053, 0.8116], ["Ta", 0.824, 0.9856, 0.6785], ["O", 0.7627, 0.1223, 0.7664], ["O", 0.9879, 0.4812, 0.9652], ["O", 0.0316, 0.3595, 0.9134], ["O", 0.477, 0.4916, 0.6535], ["O", 0.7218, 0.3682, 0.863], ["O", 0.841, 0.4791, 0.9142], ["O", 0.0194, 0.5309, 0.655], ["O", 0.2354, 0.7673, 0.9187], ["Ta", 0.8811, 0.8752, 0.744], ["Ta", 0.7025, 0.5157, 0.8928], ["O", 0.374, 0.6641, 0.8597], ["O", 0.7903, 0.3618, 0.803], ["B", 0.5049, 0.5923, 0.7317], ["B", 0.1694, 0.4025, 0.9018], ["B", 0.7964, 0.6702, 0.6847], ["O", 0.833, 0.1425, 0.6554], ["O", 0.3064, 0.6856, 0.963], ["O", 0.0496, 0.0107, 0.7632], ["O", 0.8323, 0.1678, 0.9623], ["O", 0.6903, 0.1704, 0.9175], ["O", 0.7365, 0.6759, 0.9155], ["Ta", 0.9504, 0.3054, 0.7611], ["Ta", 0.9107, 0.8452, 0.9322], ["B", 0.2193, 0.8823, 0.9054], ["O", 0.1723, 0.3392, 0.6528], ["O", 0.2321, 0.0373, 0.7101], ["O", 0.7378, 0.8347, 0.773], ["Ta", 0.1697, 0.6608, 0.6832], ["O", 0.1861, 0.345, 0.9649], ["B", 0.9101, 0.6984, 0.8383], ["O", 0.6554, 0.849, 0.9618], ["O", 0.0734, 0.8721, 0.9113], ["O", 0.8286, 0.6808, 0.655], ["O", 0.822, 0.3153, 0.7236], ["O", 0.3422, 0.0241, 0.9134], ["O", 0.232, 0.8682, 0.8716], ["O", 0.2934, 0.451, 0.9194], ["O", 0.2005, 0.5233, 0.7026], ["O", 0.1893, 0.3975, 0.8719], ["O", 0.3418, 0.2208, 0.7593], ["Ta", 0.5399, 0.7372, 0.7904], ["O", 0.1894, 0.8347, 0.6546], ["O", 0.5116, 0.1362, 0.7612], ["O", 0.5105, 0.59, 0.8182], ["O", 0.3357, 0.1407, 0.6541], ["O", 0.0395, 0.8239, 0.8357], ["O", 0.0425, 0.1273, 0.8371], ["O", 0.1798, 0.8217, 0.9656], ["Ta", 0.4948, 0.1695, 0.9348], ["O", 0.9964, 0.9881, 0.9634], ["O", 0.8647, 0.7008, 0.9633], ["O", 0.2929, 0.8181, 0.8208], ["O", 0.2953, 0.2988, 0.8314], ["Ta", 0.6013, 0.0352, 0.7413], ["B", 0.1608, 0.9174, 0.8515], ["O", 0.7628, 0.545, 0.6994], ["O", 0.8371, 0.6559, 0.8643], ["O", 0.0363, 0.504, 0.765], ["Ta", 0.3603, 0.0091, 0.6811], ["O", 0.6767, 0.8423, 0.6537], ["O", 0.4917, 0.618, 0.7047], ["O", 0.5601, 0.3415, 0.7315], ["O", 0.8269, 0.964, 0.9153], ["O", 0.0851, 0.2757, 0.7428], ["Ta", 0.8744, 0.3475, 0.9351], ["O", 0.2919, 0.317, 0.7052], ["O", 0.5412, 0.1231, 0.704], ["O", 0.2221, 0.0625, 0.8476], ["O", 0.6731, 0.3269, 0.6575], ["O", 0.3222, 0.6235, 0.7882], ["O", 0.5207, 0.5786, 0.7592], ["O", 0.0008, 0.2678, 0.8005], ["O", 0.4882, 0.996, 0.6523], ["Ta", 0.6678, 0.9781, 0.9288], ["O", 0.3659, 0.1748, 0.9638], ["O", 0.5407, 0.8994, 0.8961], ["O", 0.1623, 0.781, 0.761], ["O", 0.5177, 0.0114, 0.9612], ["B", 0.0484, 0.7252, 0.7411], ["O", 0.9673, 0.0365, 0.7131], ["Ta", 0.1788, 0.6694, 0.7925], ["Ta", 0.1818, 0.1557, 0.7328], ["B", 0.3113, 0.4297, 0.949], ["O", 0.3295, 0.8359, 0.7004], ["O", 0.0504, 0.6739, 0.7133], ["B", 0.9737, 0.1989, 0.8275], ["O", 0.3205, 0.6457, 0.6538], ["O", 0.9824, 0.998, 0.6541], ["O", 0.9247, 0.7281, 0.7492], ["O", 0.5371, 0.0715, 0.8451], ["O", 0.6761, 0.3187, 0.963], ["O", 0.4481, 0.4865, 0.9619], ["O", 0.8024, 0.785, 0.7007], ["B", 0.1848, 0.1621, 0.8377], ["Ta", 0.3195, 0.4651, 0.6795], ["O", 0.5585, 0.858, 0.8232], ["Ta", 0.7145, 0.2352, 0.8379], ["Ta", 0.381, 0.4849, 0.8507], ["O", 0.8614, 0.1908, 0.8453], ["O", 0.0275, 0.547, 0.8206]]}, "definitions": "The barrier for holes is the channel's valence edge less the insulator's, and that for electrons is the insulator's conduction edge less the channel's. By our own rule, the glass's valence edge passes over one filled level for every 20 anions, which in oxides usually puts it 0.2 to 0.7 eV under the highest, and with nitrogen can put it further. Its conduction edge passes over up to as many empty levels that are spread over fewer than ten atoms.", "run_times": ["r²SCAN and HSE06 on the channel's crystal (8 atoms): 8 s on 16 vCPUs (Intel Xeon).", "melt, quench and vibrations of the glass with PET-MAD, 6 runs (105 atoms): 1,685 to 2,879 s each on 4 vCPUs (AMD EPYC).", "r²SCAN relaxation of the glass in the DFT code, 6 runs (105 atoms): 260 to 585 s each on 16 vCPUs (AMD EPYC, Intel Xeon).", "levels of the glass in the DFT code, once with HSE06 and twice with dielectric-dependent PBE0, 6 runs (105 atoms): 234 to 442 s each on 16 vCPUs (AMD EPYC).", "melt and quench of the insulator on the channel with PET-MAD, 10 runs (279 atoms): 723 to 2,339 s each on 16 vCPUs (AMD EPYC, Intel Xeon).", "r²SCAN relaxation of the stack in the DFT code, 10 runs (375 atoms): 193 to 416 s each on 16 vCPUs (AMD EPYC, Intel Xeon)."]}